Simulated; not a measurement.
{"formula": "ScZr2Pt", "space_group": "Immm", "property": "magnetic ground state among collinear orders", "method": {"name": "r²SCAN", "program": "dft", "known_error": "On metals with no moment on V to Ni or in an f shell in our tests, it told rightly whether a magnet has a net moment or is an antiferromagnet in 4 of 7, gave moments to 7 of 18 that have no magnetic order, and made weak magnets' moments several times too large. Its competing phases and elements may have used any of our builds. Put on one zero, their energies agreed within 0.13 meV per atom in nine of ten, but about one magnetic run in fifty ended in another state."}, "notes": ["The moments are spins alone, and a site's is that within a sphere whose radius is about 0.4 of its atom's shortest bond.", "The values with spin–orbit coupling rest on a further run, with no atom moved and the spins started along c. All the others leave it out."], "caution": "Some of these results are doubtful; see the notes after them.", "structure": {"cell": {"a": 3.508, "b": 4.69, "c": 9.873}, "sites": [["Sc", "2a", 0, 0, 0], ["Zr", "4j", 0.5, 0, 0.2713], ["Pt", "2c", 0.5, 0.5, 0]], "relaxed_in": "r²SCAN", "starting_structure": "a calculated one from the Alexandria database"}, "values": {"magnetic_order": "antiferromagnetic", "kind_of_order_is_decided_in_this_method": false, "net_moment_μB_per_formula_unit": 0.0, "site_moments_μB": {"Zr": [0.22, -0.22]}, "with_spin_orbit": {"sizes_of_spin_moments_μB": {"Zr": 0.21}}, "without_it_on_the_same_k_points": {"sizes_of_spin_moments_μB": {"Zr": 0.21}}, "list_of_orders": [{"order": "the ground state's order (spins opposed in all of the Zr–Zr pairs at 4.53 Å)", "energy_meV_per_magnetic_atom": -1.5}, {"order": "parallel spins", "energy_meV_per_magnetic_atom": 0}, {"order": "no moments", "energy_meV_per_magnetic_atom": 8.9}]}, "ground_state": {"method": "r²SCAN", "program": "dft", "energy_above_hull_meV_per_atom": 127}, "notes_on_the_results": {"notes": ["By their coarse meshes of k-points, the list's energies can be several meV off.", "The magnetic order is undecided, since the lowest states are too close to rank with confidence. One of them has a net moment of 0.6 μB per formula unit, and the values are for another. Spins are parallel out to 3.51 Å, and opposed in all of the Zr–Zr pairs at 4.52 Å and in none at 4.69 Å. The spins form alternating (001) layers, 4.9 Å apart. DFT often gives a metal weak moments that the real one lacks, so this one's may not be real.", "This is the lowest state found from 11 collinear starts. The list's distances and energies, per Zr, are from rougher runs with fewer k-points, on the structure relaxed from parallel spins. With the two compared states relaxed and with the full k-points, this state lies 3.2 meV per Zr below parallel spins."]}}